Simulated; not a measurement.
{"step": "Mo(CH3NCH2)(N(CH3)2)* → Mo(N(CH3)2)* + CH3NCH2*", "face": "Mo(111)", "about": "Part of a network of reactions for the thermal atomic layer deposition of Mo on itself. The slab was cut from the crystal at rev-vdW-DF2's lattice (a = 3.149 Å), and is 9.7 Å thick, with its lowest 50% of atoms held. In rev-vdW-DF2 its surface energy is 8% above that of the lowest face that was tried, (110). In rev-vdW-DF2's tests of this slab with Cl, CO and an adatom, a finer k-mesh than the energies' moved an energy of adsorption by up to 0.03 eV (1.5%), a wider cell (where the site was the same) by 0.010 eV (0.6%), and more held layers by 0.06 eV (3.7%), where the percentages are of those energies' mean size.", "method": "Plane-wave PAW DFT in our DFT code. rev-vdW-DF2 made the structures and vibrations, from starts that learned potentials proposed, and r²SCAN+rVV10, optB88-vdW and RPBE are single points on those structures. optB88-vdW is close kin to rev-vdW-DF2, so their agreement shows little, and RPBE has no dispersion, so it binds large fragments too weakly. A star marks what is adsorbed. Each fragment is alone in its cell on a clean face, where a film that grows is crowded and rough. Energies are electronic, with no zero-point energy unless they say so. The slab is Mo84, with its lowest 42 atoms held, in a cell of 1.20 nm² by 27.5 Å, with a dipole correction. Its k-mesh is 2×2 shifted for structures and 3×3 shifted for energies, which are extrapolated from a Gaussian smearing of 0.2 eV. Each energy had a search for lower electronic states. rev-vdW-DF2's also tested for a magnet, and the other methods have spin only where it found one. Wavenumbers are with the slab held still, so by the reduced mass the stretch of a bond to one of its atoms is too low, by up to about half where that atom is much the lighter. Reactants and products are each at their lowest found, and apart, from runs that aren't among those timed here. Atoms count as bonded within 1.22 times the sum of their covalent radii plus 0.1 Å, and hollows of different stacking aren't told apart.", "search": "The learned potential PET-MAD began 18 scans and 40 guesses with the bonds half made, and refined the lowest, which it also tried at 24 other places. Another learned potential climbed from 32 copies of the lowest tops. DFT tried 3 of the lowest paths, and a lower one may exist. Moves between sites and conformers are taken to be faster than the step. One calculator jumped between all these structures, which is the likely cause of any warning on its trajectory's energy.", "known_errors": ["Against 15 barriers of small molecules on Ru, Rh, Ir and NiAl, derived from measurements (three are those of functionals that match molecular beams, one of them RPBE), the mean absolute error was 0.41 eV (46% of the mean size) in rev-vdW-DF2, 0.50 (55%) in r²SCAN+rVV10, 0.35 (39%) in optB88-vdW and 0.16 (18%) in RPBE. On average rev-vdW-DF2 put the 7 from the gas 0.56 eV (77%) too low, the 5 splittings on the surface 0.29 eV (31%) too low and the 3 recombinations 0.28 eV (22%) too high. In rev-vdW-DF2, 29 differences between them of over 0.2 eV (0.87 on average) were 58% off, and 86% had the right sign. So rev-vdW-DF2 missed our pass mark (0.2 eV and 25%, with differences under 50% off and 85% right in sign). RPBE met it. Trends between faces are barely tested. No measured case had a halogen, a precursor or a large ligand, or was on Mo or a silicide.", "In all 26 whole reactions that were checked against tabulated enthalpies (of metal halides, carbonyls and RuO₄), all four methods put the way from the gaseous precursor to the film too far uphill, by a mean 1.6 to 1.9 eV a molecule (47% to 57% of the mean size). Their spread doesn't show this error, and how it's shared among the steps is unknown.", "A random 162 steps were searched again on PET-MAD alone, about three times as hard and from another seed. In rev-vdW-DF2 its top was over 0.1 eV lower (about 14% of a typical barrier) in 24, and that much higher in 11. Only 10 of the lower ones were converged saddles that lead to the products, and those were at most 0.5 eV lower.", "As a test of the program alone, VASP made r²SCAN+rVV10 single points on the same structures for 1099 steps of smaller fragments without spin. Its barriers differed from our DFT code's by a mean 0.004 eV (0.6% of their mean size), and by at most 0.03."], "outcome": "The top is a saddle that was converged on DFT's forces, with a negative curvature along its mode. DFT relaxations from its two sides gave the structures before and after it. Those could stop at 0.05 eV/Å, so either may be a shelf and no true minimum.", "top_above_the_reactants_eV": {"rev-vdW-DF2": 0.63, "r²SCAN+rVV10": 0.69, "optB88-vdW": 0.55, "RPBE": 0.48, "range": "0.21 eV, 36% of their mean size (0.14 eV without RPBE)"}, "reaction_energy_eV": {"rev-vdW-DF2": -0.05, "r²SCAN+rVV10": -0.04, "optB88-vdW": -0.08, "RPBE": -0.04, "range": "0.04 eV, of values near zero (0.04 eV without RPBE)", "signs": "agree"}, "rates": {"about": "By transition-state theory, at kT/h over the highest in free energy of the top and the two sides, with no tunnelling, diffusion or count of equivalent paths. Where two fragments meet, a constant is per site, and is to be multiplied by both coverages. The adsorbate's atoms vibrate harmonically on a rigid slab, with imaginary modes and those under 50 cm⁻¹ raised to that, which understates the entropy of what is loosely bound.", "°C": [200, 300, 400], "forward": {"rev-vdW-DF2_zero_point_change_to_the_top_eV": 0.01, "rev-vdW-DF2_prefactor_over_the_top_at_300_°C_per_s": "2.4e+13", "log10_rate_constant_per_s": {"rev-vdW-DF2": [6.5, 7.7, 8.6], "r²SCAN+rVV10": [5.9, 7.2, 8.2], "optB88-vdW": [7.3, 8.4, 9.2], "RPBE": [8.2, 9.1, 9.8], "range": [2.3, 1.9, 1.6], "range_without_RPBE": [1.4, 1.2, 1.0]}}, "backward": {"rev-vdW-DF2_zero_point_change_to_the_top_eV": 0.0, "rev-vdW-DF2_prefactor_over_the_top_at_300_°C_per_s": "1.1e+13", "log10_rate_constant_per_s": {"rev-vdW-DF2": [5.8, 7.1, 8.0], "r²SCAN+rVV10": [5.2, 6.6, 7.6], "optB88-vdW": [6.2, 7.5, 8.3], "RPBE": [7.5, 8.5, 9.2], "range": [2.3, 1.9, 1.6], "range_without_RPBE": [1.0, 0.9, 0.7]}}}, "in_rev-vdW-DF2": {"apart": {"Mo(CH3NCH2)(N(CH3)2)*": "Mo to 7 Mo; C to 1 Mo; H to 1 Mo; N to 1 Mo (×2)", "Mo(N(CH3)2)*": "Mo to 7 Mo; N to 1 Mo", "CH3NCH2*": "C to 2 Mo; N to 2 Mo"}, "along_the_path": {"before": {"eV_against_the_top_on_the_structures_mesh": -0.44, "parting_Mo1–N5_Å": 2.14, "bonded": "Mo to 7 Mo; C to 1 Mo; N to 1 Mo (×2)"}, "top": {"eV_against_the_top_on_the_structures_mesh": 0.0, "parting_Mo1–N5_Å": 2.76, "bonded": "Mo to 7 Mo; C to 1 Mo; N to 1 Mo (×2)"}, "after": {"eV_against_the_top_on_the_structures_mesh": -0.21, "parting_Mo1–N5_Å": 3.48, "bonded": "Mo to 7 Mo; C to 2 Mo; N to 1 Mo (×2)"}}, "at_the_top": {"bonds_to_the_slab_Å": {"Mo1–Mo(s)": [2.51, 2.62, 2.67, 2.68, 3.03, 3.09, 3.09], "C2–Mo(s)": [2.24], "N5–Mo(s)": [2.0], "N14–Mo(s)": [2.18]}, "own_bonds_Å": {"C2–N5": 1.43, "N5–C6": 1.45, "Mo1–N14": 2.16, "C10–N14": 1.47, "N14–C15": 1.48}, "bader_charge_e": -0.89, "bader_charges_e": {"Mo1": 0.37, "C2": 0.03, "N5": -1.09, "C6": 0.34, "C10": 0.3, "N14": -1.11, "C15": 0.29}, "work_function_eV": {"clean": 4.27, "with_it": 3.74}, "d_band_centre_of_the_bonded_atoms_when_clean_eV": -0.17, "largest_move_of_a_slab_atom_Å": 0.16, "wavenumbers_cm-1": "111i 60 63 81 93 103 143 146 178 196 206 219 231 235 278 322 365 389 480 496 621 825 896 972 1007 1052 1063 1075 1098 1114 1146 1178 1194 1374 1379 1396 1404 1409 1413 1423 1426 1428 1441 2845 2869 2872 2895 2919 2921 2928 2962 2965 2988 2996", "structure_Å": "Mo1 0.00 0.00 0.94; C2 3.74 -0.63 1.95; H3 4.11 0.34 2.32; H4 4.38 -1.47 2.27; N5 2.34 -0.89 2.10; C6 1.94 -1.99 2.97; H7 2.07 -1.71 4.03; H8 2.55 -2.89 2.77; H9 0.89 -2.25 2.79; C10 0.59 2.32 2.94; H11 0.31 3.34 3.27; H12 1.49 2.41 2.30; H13 0.85 1.72 3.83; N14 -0.51 1.69 2.19; C15 -1.68 1.56 3.08; H16 -2.51 1.08 2.54; H17 -1.42 0.95 3.96; H18 -2.01 2.56 3.43; Mo(s) -0.05 0.01 -1.56; Mo(s) 1.64 1.94 -0.71; Mo(s) -2.59 0.49 -0.67; Mo(s) 0.79 -2.49 -0.70; Mo(s) -0.91 2.39 0.16; Mo(s) 2.43 -0.52 0.14; Mo(s) -1.68 -1.89 0.07"}}, "run_times": ["a search for a fragment's poses with the learned potential PET-MAD (102 atoms): 945 s on 16 vCPUs (AMD EPYC).", "a search for a step's saddles with the learned potential PET-MAD (102 atoms): 1,031 s on 16 vCPUs (AMD EPYC).", "rev-vdW-DF2 search for a saddle and its ends in our DFT code, with the learned potential PET-MAD choosing the steps, 2 runs (102 atoms): 1,297 to 1,475 s each on 16 vCPUs (AMD EPYC).", "rev-vdW-DF2 relaxation of a slab in our DFT code (84 atoms): 71 s on 16 vCPUs (Intel Xeon).", "rev-vdW-DF2 single point on a slab in our DFT code, with a search for lower electronic states, 3 runs (84 to 102 atoms): 73 to 640 s each on 16 vCPUs (AMD EPYC, Intel Xeon).", "r²SCAN+rVV10 single point on a slab in our DFT code, with a search for lower electronic states, 2 runs (84 to 102 atoms): 220 to 308 s each on 16 vCPUs (AMD EPYC).", "optB88-vdW single point on a slab in our DFT code, with a search for lower electronic states, 2 runs (84 to 102 atoms): 70 to 291 s each on 16 vCPUs (AMD EPYC, Intel Xeon).", "RPBE single point on a slab in our DFT code, with a search for lower electronic states, 2 runs (84 to 102 atoms): 80 to 227 s each on 16 vCPUs (AMD EPYC, Intel Xeon).", "searches for saddles and their ends with a learned potential, and not DFT (102 atoms): 35 s on one shared H100.", "rev-vdW-DF2 force constants of an adsorbate by finite differences in our DFT code, 3 runs (102 atoms): 869 to 990 s each on 16 vCPUs (AMD EPYC)."]}